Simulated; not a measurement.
{"formula": "Zn4P6ON12", "space_group": "I-43m", "property": "band gap under pressure", "method": {"name": "r²SCAN, from cells of slightly less and more volume with the shape and atoms relaxed, at 0 K", "program": "dft", "known_error": "In our tests of r²SCAN on nine mostly stiff crystals without moments, the gap's dE/d ln V was on average 1.0 eV from the measured one and its dE/dP 7 meV per GPa, though a soft crystal's error per GPa can be many times that."}, "notes": ["The remaining notes are on the crystal's structure and ground state.", "The gap in r²SCAN is typically 20 to 30% too narrow, by our tests."], "values": {"gap_slope_with_pressure_meV_per_GPa": 29.2, "gap_slope_with_log_volume_eV": -4.94, "least_direct_gap_slope_with_log_volume_eV": -4.2, "hydrostatic_bulk_modulus_GPa": 169}, "structure": {"cell": {"a": 8.023}, "sites": [["Zn", "8c", 0.1483, 0.1483, 0.1483], ["P", "12d", 0.25, 0.5, 0], ["O", "2a", 0, 0, 0], ["N", "24g", 0.1374, 0.1374, 0.4015]], "relaxed_in": "r²SCAN", "starting_structure": "a calculated one from the Materials Project"}, "ground_state": {"method": "r²SCAN", "program": "dft", "energy_above_hull_meV_per_atom": 0, "band_gap_eV": 3.52, "magnetic_order": "none"}, "notes_on_the_results": {"notes": ["With 2% less and more volume (steps of 0.02 in ln V), and the shape and atoms relaxed, the pressure changes by +3.54 and −3.23 GPa, which is a bulk modulus of 169 GPa.", "The r²SCAN gap changes by +98 meV when squeezed and by −100 meV when stretched, so dE/d ln V is −4.94 eV and dE/dP is 29.2 meV per GPa.", "The least direct gap changes by +86 meV when squeezed and by −82 meV when stretched, so its dE/d ln V is −4.20 eV and its dE/dP is 24.8 meV per GPa."]}, "run_times": {"this_property": ["r²SCAN relaxation in a fixed cell, 3 runs (23 atoms, 6×6×6 k-mesh): from 10 s (1 step) to 25 s (5 steps) on 16 vCPUs (AMD EPYC), summing to 59 s.", "r²SCAN single point with band energies, 3 runs (23 atoms, 32 k-points, bands at 22 k-points): 22 to 24 s each on 4 vCPUs (AMD EPYC), summing to 68 s.", "Together these used 20 vCPU-minutes."]}}